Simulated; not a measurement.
{"formula": "V12Zn3Ge", "space_group": "Pmmm", "property": "plasma frequency and Fermi velocity", "method": {"name": "r²SCAN", "program": "The DFT code and BoltzTraP2 26.3.1", "known_error": "In our tests on 28 metals, its plasma frequencies missed the measured ones by 13% in the median and were mostly too high, most of all in the magnets Fe and FeSn, at 1.7 and 2.6 times the measured."}, "notes": ["BoltzTraP2 interpolated the bands from 3726 irreducible k-points. The sums over the Fermi surface are at 300 K, without spin–orbit coupling, averaged over magnetic domains. The plasma frequency is Drude's, unscreened. All electrons are taken to have one mean free path λ, which isn't calculated. Correlations that make electrons heavier are left out.", "These are the figures of the magnetic order that is given, and can change much with that order.", "The remaining notes are on the crystal's structure and ground state.", "r²SCAN can give a metal moments that are too large, or that the real one lacks, and can choose the wrong order."], "caution": "The crystal's structure or ground state is in some doubt; see the notes after the results.", "values": {"plasma_frequency_eV": 1.66, "rms_fermi_velocity_1e5_m_per_s": 1.23, "resistivity_times_mean_free_path_1e-16_ohm_m2": 24.2, "lowest_plasma_frequency_eV": 1.61, "highest_plasma_frequency_eV": 1.74, "resistivity_times_mean_free_path_along_best_axis_1e-16_ohm_m2": 22.4, "resistivity_times_mean_free_path_along_worst_axis_1e-16_ohm_m2": 26.2}, "structure": {"cell": {"a": 4.79, "b": 4.789, "c": 9.586}, "sites": [["V", "2m", 0, 0.2522, 0], ["V", "2n", 0, 0.2506, 0.5], ["V", "2s", 0.5, 0, 0.1243], ["V", "2s", 0.5, 0, 0.3732], ["V", "4x", 0.2501, 0.5, 0.2504], ["Zn", "1f", 0.5, 0.5, 0], ["Zn", "2q", 0, 0, 0.2506], ["Ge", "1h", 0.5, 0.5, 0.5]], "relaxed_in": "r²SCAN", "starting_structure": "a calculated one from the Alexandria database"}, "ground_state": {"method": "r²SCAN", "program": "dft", "energy_above_hull_meV_per_atom": 36, "magnetic_order": "antiferromagnetic"}, "notes_on_the_results": {"notes": ["The plasma frequency is 1.74 eV along a, 1.62 along b and 1.61 along c, with a root mean square of 1.66. On their own k-mesh, these sums have 0.95 states per eV and atom at the Fermi level.", "The resistivity times λ is 22.4 × 10⁻¹⁶ Ω m² along a, 24.3 along c and 26.2 along b, with a harmonic mean of 24.2.", "The remaining notes are on the crystal's structure and ground state.", "In its magnetic order, a distortion strains the crystal by up to 0.7% and shifts atoms by up to 0.07 Å, which is averaged out in the structure that is given."]}, "run_times": {"this_property": ["r²SCAN single point with band energies, 15 runs (16 atoms, 448 k-points, spin-polarised): from 2.4 min (bands at 162 k-points) to 5.4 min (bands at 533 k-points) on 16 vCPUs, summing to 51 min.", "BoltzTraP2, band interpolation and Boltzmann transport, 3 runs (16 atoms, 22 bands): from 6 s (162 irreducible k-points) to 9 s (1,275 irreducible k-points) on 4 vCPUs (AMD EPYC), summing to 22 s.", "BoltzTraP2, band interpolation and Boltzmann transport (16 atoms, 22 bands, 3,726 irreducible k-points): 45 s on 32 vCPUs (AMD EPYC).", "Together these used 14 vCPU-hours."]}}